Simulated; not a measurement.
{"formula": "Cs2NpO4(O2)", "space_group": "Immm", "property": "effective masses", "method": {"name": "r²SCAN without spin–orbit coupling or phonons, as the bare bands' conductivity masses, averaged over each edge's carriers at 300 K", "program": "The DFT code and BoltzTraP2 26.3.1"}, "notes": ["A carrier's mass is the harmonic mean over directions.", "The distance to the next band is the least at one k-point, among the states within 0.1 eV of the edge.", "The masses are averaged over magnetic domains.", "The moments are held in their order, which a real crystal may have lost at 300 K. Another order, even of nearly the same energy, can halve or double a heavy mass.", "Values are capped at 50 mₑ. A heavier mass is only rough, and the interpolation's noise can make it far too light.", "In reality an actinide's 5f bands are much changed by spin–orbit coupling and by correlation, which are left out, so the figures for any edge that is made of them are only a rough guide.", "The remaining notes are on the crystal's structure and ground state.", "Where the moments lie on non-metals, the gap in r²SCAN can be far narrower than a hybrid functional's.", "With spin–orbit coupling a gap in r²SCAN is usually too narrow, so it needn't be nearer the real one than the gap without.", "r²SCAN can choose the wrong magnetic order, or give one to a crystal that really has none."], "caution": "Some of these results are doubtful; see the notes after them.", "values": {"electron_mass_mₑ": "over 50", "electron_masses_by_direction_mₑ": {"along b": "over 50", "along a": "over 50", "along c": "over 50"}, "electron_density_of_states_mass_mₑ": 26, "effective_density_of_conduction_states_at_300_K_per_cm3": 3.4e+21, "distance_to_the_next_conduction_band_of_its_spin_eV": 0.47, "hole_mass_mₑ": 35, "hole_masses_by_direction_mₑ": {"along b": 25, "along a": 29, "along c": "over 50"}, "hole_density_of_states_mass_mₑ": 16, "effective_density_of_valence_states_at_300_K_per_cm3": 1.6e+21, "distance_to_the_next_valence_band_of_its_spin_eV": 0.23}, "structure": {"cell": {"a": 5.011, "b": 6.319, "c": 12.263}, "sites": [["Cs", "4i", 0, 0, 0.3353], ["Np", "2a", 0, 0, 0], ["O", "4h", 0, 0.3949, 0.5], ["O", "8l", 0, 0.2035, 0.1116]], "relaxed_in": "r²SCAN", "starting_structure": "a calculated one from the Alexandria database"}, "ground_state": {"method": "r²SCAN", "program": "dft", "energy_above_hull_meV_per_atom": 72, "magnetic_order": "antiferromagnetic"}, "notes_on_the_results": {"notes": ["Electrons: 160 mₑ along b, 250 along a and 490 along c, with a harmonic mean of 240. Their density-of-states mass, with all bands and valleys, is 26.2 mₑ. At the edge's own wavevector, the next band of its spin lies 0.50 eV higher. Among the states within 0.1 eV of the edge, that vertical distance falls to about 0.47 eV.", "Holes: 25.1 mₑ along b, 28.6 along a and 99 along c, with a harmonic mean of 35.3. Their density-of-states mass, with all bands and valleys, is 16.3 mₑ. At the edge's own wavevector, the next band of its spin lies 0.27 eV lower. Among the states within 0.1 eV of the edge, that vertical distance falls to about 0.23 eV.", "The gap of these bands, 1.01 eV, is well under HSE06's, 2.70, so their edges may be other states than the real ones, or have other shapes.", "The magnetic cell is twice as large as the crystal's primitive cell. That folds the bands, so the next band can be the same one, brought from another wavevector."], "on_the_method": {"known_error": "We have no test on magnets or on bands as narrow as its electrons' and holes', whose masses depend strongly on the functional, and whose real carriers often hop as small polarons."}}, "run_times": {"this_property": ["r²SCAN single point with band energies, 5 runs (18 atoms, 128 k-points, spin-polarised): from 30 s (bands at 2 k-points) to 2.7 min (bands at 320 k-points) on 16 vCPUs (Intel Xeon), summing to 6.4 min.", "BoltzTraP2, band interpolation and Boltzmann transport (18 atoms, 10 bands, 58 irreducible k-points): 5 s on 4 vCPUs (Intel Xeon).", "Together these used 1.7 vCPU-hours."]}}